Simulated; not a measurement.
{"formula": "La3NpO8", "space_group": "Cmcm", "property": "spin–orbit splittings at the band edges", "method": {"name": "r²SCAN with spin–orbit coupling", "program": "dft", "known_error": "In our tests on 11 semiconductors with no atom heavier than tellurium, r²SCAN's split-off energies were typically 5% under the measured ones (in Carrier and Wei, arXiv:cond-mat/0403409), while its gaps are usually too narrow, and its spin splittings have had only one test against measurement (Sakano et al., arXiv:1205.3005)."}, "notes": ["The bands, and so the gap, were made self-consistent with spin–orbit coupling, with no atom moved.", "The crystal has an inversion, which with time reversal keeps every level twofold, so no band's spins are split.", "Coordinates of k are in the reciprocal axes of the conventional cell.", "The remaining notes are on the crystal's structure and ground state.", "Where empty 5f levels set the gap, that in r²SCAN can be far narrower than a hybrid functional's, and we haven't tested it against measurement.", "With spin–orbit coupling a gap in r²SCAN is usually too narrow, so it needn't be nearer the real one than the gap without."], "values": {"r²SCAN_gap_without_the_coupling_eV": 1.13, "r²SCAN_gap_with_the_coupling_eV": 0.96, "valence_top_at": "near k = (0, 0.62, 0)", "conduction_bottom_at": "near k = (0.54, 0, 0.5)", "valence_spin_splitting_meV": 0, "valence_spin_splitting_coefficient_α_eV_Å": 0, "conduction_spin_splitting_meV": 0, "conduction_spin_splitting_coefficient_α_eV_Å": 0}, "structure": {"cell": {"a": 8.875, "b": 12.499, "c": 6.471}, "sites": [["La", "4c", 0, 0.1024, 0.25], ["La", "8g", 0.2182, 0.3922, 0.25], ["Np", "4c", 0, 0.6842, 0.25], ["O", "4c", 0, 0.5245, 0.25], ["O", "4c", 0, 0.8428, 0.25], ["O", "8e", 0.1622, 0, 0], ["O", "8f", 0, 0.3076, 0.0564], ["O", "8g", 0.2295, 0.6947, 0.25]], "relaxed_in": "r²SCAN", "starting_structure": "a guess, made by putting other elements into another crystal's structure, and relaxing or resizing it with learned potentials"}, "ground_state": {"method": "r²SCAN", "program": "dft", "energy_above_hull_meV_per_atom": 29, "magnetic_order": "none"}, "notes_on_the_results": {"notes": ["Without the coupling, neither edge is a threefold level that lies clear of the other bands, so no split-off energy is given."]}, "run_times": {"this_property": ["r²SCAN+SOC single point with band energies (24 atoms, 36 k-points, with a search for the band edges over many further k-points): 7.8 min on 16 vCPUs (AMD EPYC)."]}}